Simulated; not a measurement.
{"formula": "In5Ga4", "space_group": "C2/m", "property": "Bader charges", "method": {"name": "r²SCAN, with Bader's analysis of the density", "program": "our DFT code", "known_error": "In our tests on over 100 crystals, our DFT code's and VASP's mean charges of an element differed by 0.01 e in the median, and by about 0.3 e at most, in perchlorates, where our DFT code's match a calculation with all the electrons."}, "notes": ["Sites are numbered by element in the order of the structure's list, and are given only where an element's atoms differ by 0.05 e or more.", "A Bader charge is not an oxidation state: in a salt it's usually smaller, and in an alloy it also counts how the atoms share the space.", "Our own script averages the atoms' charges, and gives any maximum of the density on a bond between two like atoms of a non-metal or metalloid to those atoms.", "Electrons between the atoms, as in an electride, count as an atom's unless the density has a maximum there."], "values": {"mean_charges_e": {"In": 0.17, "Ga": -0.21}, "charges_of_unlike_sites_e": {"In1": 0.12, "In2": 0.19, "In3": 0.17}, "mean_basin_volumes_Å3": {"In": 25.1, "Ga": 21.0}}, "structure": {"cell": {"a": 11.94, "b": 4.256, "c": 9.638, "beta": 121.17}, "sites": [["In", "2a", 0, 0, 0], ["In", "4i", 0.1285, 0, 0.3907], ["In", "4i", 0.2453, 0, 0.8426], ["Ga", "4i", 0.3738, 0, 0.3997], ["Ga", "4i", 0.4511, 0, 0.1808]], "relaxed_in": "r²SCAN", "starting_structure": "a calculated one from the Alexandria database"}, "ground_state": {"method": "r²SCAN", "program": "our DFT code", "energy_above_hull_meV_per_atom": 71, "magnetic_order": "none"}, "run_times": {"this_property": ["Our DFT code, r²SCAN single point with Bader charges (9 atoms, 432 k-points): 14 s on 16 vCPUs (AMD EPYC)."]}}